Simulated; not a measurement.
{"material": "amorphous La₀.₅Ta₀.₅O₁.₇₁N₀.₁₉ on InAs", "family": "amorphous insulators on silicon, germanium and other cubic channels", "design": {"channel": "InAs", "host": "La", "guest": "Ta", "share": 0.5, "nitrogen": 0.1}, "what": "one periodic stack of amorphous La₀.₅Ta₀.₅O₁.₇₁N₀.₁₉ and InAs(001), with two interfaces", "formula": "In48La24Ta24As40N10O93", "method": "A stack is periodic, with two abrupt interfaces on InAs(001), and has no native oxide, interlayer, hydrogen or fixed charge. Both of the channel's faces end in In. The insulator has just enough extra anions to take the electrons of the faces' cut bonds. The insulator was melted and quenched between the faces by the learned potential PET-MAD, with every mass set to 25 u, under restraints that keep the channel whole, its back bonds free of anions, the anions apart and the film unpolarised. Then r²SCAN relaxed it for up to about eight steps at one k-point, with the channel's inner planes held, and lined up the two sides by the potentials at their atoms. The insulator's edges are medians over 6 cells of the glass alone, which PET-MAD quenched and r²SCAN relaxed. They are from PBE0 with 1/ε∞ of exact exchange, in one snapshot of PET-MAD's zero-point and 300 K vibrations. The channel's edges are HSE06's at r²SCAN's lattice, with the valence edge raised as spin–orbit coupling raises r²SCAN's. The code is our DFT code, but for the channel's lattice and spin–orbit shift and the glass's ε∞, which are VASP's.", "check_against_measurements": {"summary": "This method failed its check, against internal photoemission from one group on 12 channels and photoemission from seven groups on silicon. Between channels, a change in the insulator's conduction edge over the channel's valence edge was 0.68 eV off (root mean square), where 0.5 was allowed and predicting no change gives 0.70. A change of insulator was 0.69 eV off for electrons, against 0.64, and 0.87 for holes, against 0.92. Without silica, both were about twice as far off as predicting no change. Against internal photoemission, the conduction edges of insulators other than silica lay 0.5 eV too low on silicon, on average, and 0.5 eV too high on germanium. Barriers for holes were 0.7 eV too high on average, and Al₂O₃'s and HfO₂'s on silicon 0.9 to 2.3 eV too high. Nine of the alloy channels weren't compared, SiGe among them. The channel's gap, which the barrier for electrons subtracts, is unchecked, as are the density, the permittivity and the bonds.", "properties": {}}, "caveats": ["The potential feels no long-range field, and it sets where the ions near the interface end up, and so the interface's dipole. Melting eight pairs again in r²SCAN moved their mean barriers by up to 0.7 eV, and the standard errors leave that out.", "A stack has a gap if r²SCAN gives it over 0.3 eV at its one k-point. The others are averaged in, and the mean is unsound if they are the majority.", "By our own rule, a cell is partly crystallised if its cations' strongest Bragg peak is over half a perfect crystal's. Glassy ones have 0.15 to 0.4 of it, and some lie between.", "The hybrid's gaps of these glasses can miss those of real films by about 2 eV either way. Silica's is 9.9 eV against a measured 8.9 (Afanas'ev and Stesmans, 2000)."], "this_stack": {"electron_barrier_ev": 2.929, "hole_barrier_ev": 1.766, "r2scan_gap_at_one_k_point_ev": 1.313}, "mean_of_all_stacks": {"electron_barrier_ev": 3.13, "hole_barrier_ev": 1.565, "percent_with_a_gap": 100.0}, "partly_crystallised": false, "strongest_bragg_peak_of_the_cations": 0.313, "mean_atom_of_the_channel_faces": {"bonds_to_insulator_anions": 2.375, "bonds_to_insulator_cations": 0.125, "bonds_along_the_face": 0.0, "share_with_under_four_bonds": 0.0}, "largest_force_left_ev_angstrom": 0.05, "quench_ps": 13.8, "structure_from_learned_potential": {"lattice_angstrom": [[12.219, 0.0, 0.0], [0.0, 12.219, 0.0], [0.0, 0.0, 34.201]], "sites_fractional": [["In", 0.9754, 0.9757, 0.4438], ["In", 0.2848, 0.2979, 0.439], ["In", 0.0015, 0.5066, 0.4652], ["In", 0.2385, 0.7385, 0.4318], ["In", 0.5055, 0.0197, 0.4532], ["In", 0.7487, 0.2441, 0.4444], ["In", 0.5464, 0.5161, 0.4478], ["In", 0.7465, 0.7672, 0.442], ["As", 0.1187, 0.3936, 0.4058], ["As", 0.3821, 0.134, 0.4027], ["As", 0.1181, 0.8791, 0.3973], ["As", 0.3901, 0.6163, 0.401], ["As", 0.6338, 0.3761, 0.4], ["As", 0.8834, 0.1286, 0.4], ["As", 0.6099, 0.8849, 0.4008], ["As", 0.8806, 0.6232, 0.4089], ["In", 0.0091, 0.258, 0.3579], ["In", 0.2563, 0.0082, 0.3568], ["In", 0.9943, 0.7426, 0.3568], ["In", 0.2502, 0.5, 0.3572], ["In", 0.5029, 0.2533, 0.356], ["In", 0.7501, 0.0026, 0.3577], ["In", 0.5004, 0.751, 0.356], ["In", 0.759, 0.5061, 0.358], ["As", 0.125, 0.125, 0.3126], ["As", 0.375, 0.375, 0.3126], ["As", 0.125, 0.625, 0.3126], ["As", 0.375, 0.875, 0.3126], ["As", 0.625, 0.125, 0.3126], ["As", 0.875, 0.375, 0.3126], ["As", 0.625, 0.625, 0.3126], ["As", 0.875, 0.875, 0.3126], ["In", 0.0, 0.0, 0.2679], ["In", 0.25, 0.25, 0.2679], ["In", 0.0, 0.5, 0.2679], ["In", 0.25, 0.75, 0.2679], ["In", 0.5, 0.0, 0.2679], ["In", 0.75, 0.25, 0.2679], ["In", 0.5, 0.5, 0.2679], ["In", 0.75, 0.75, 0.2679], ["As", 0.125, 0.375, 0.2233], ["As", 0.375, 0.125, 0.2233], ["As", 0.125, 0.875, 0.2233], ["As", 0.375, 0.625, 0.2233], ["As", 0.625, 0.375, 0.2233], ["As", 0.875, 0.125, 0.2233], ["As", 0.625, 0.875, 0.2233], ["As", 0.875, 0.625, 0.2233], ["In", 0.0, 0.25, 0.1786], ["In", 0.25, 0.0, 0.1786], ["In", 0.0, 0.75, 0.1786], ["In", 0.25, 0.5, 0.1786], ["In", 0.5, 0.25, 0.1786], ["In", 0.75, 0.0, 0.1786], ["In", 0.5, 0.75, 0.1786], ["In", 0.75, 0.5, 0.1786], ["As", 0.125, 0.125, 0.134], ["As", 0.375, 0.375, 0.134], ["As", 0.125, 0.625, 0.134], ["As", 0.375, 0.875, 0.134], ["As", 0.625, 0.125, 0.134], ["As", 0.875, 0.375, 0.134], ["As", 0.625, 0.625, 0.134], ["As", 0.875, 0.875, 0.134], ["In", 0.9963, 0.0004, 0.0902], ["In", 0.2504, 0.2535, 0.089], ["In", 0.999, 0.4974, 0.0882], ["In", 0.2547, 0.7463, 0.0905], ["In", 0.4961, 0.0064, 0.0874], ["In", 0.743, 0.2573, 0.0897], ["In", 0.4931, 0.5022, 0.0877], ["In", 0.7469, 0.7578, 0.089], ["As", 0.1233, 0.3707, 0.0398], ["As", 0.3618, 0.1272, 0.0418], ["As", 0.1417, 0.8879, 0.0483], ["As", 0.3594, 0.6195, 0.04], ["As", 0.6185, 0.3787, 0.0414], ["As", 0.8598, 0.1207, 0.0469], ["As", 0.6344, 0.8925, 0.0416], ["As", 0.8744, 0.631, 0.0452], ["In", 0.009, 0.2117, 0.0047], ["In", 0.2326, 0.0047, 0.9907], ["In", 0.0294, 0.7468, 0.0111], ["In", 0.2116, 0.516, 0.9904], ["In", 0.4964, 0.2428, 0.9976], ["In", 0.7331, 0.0417, 0.99], ["In", 0.4961, 0.7609, 0.0085], ["In", 0.7209, 0.5357, 0.0025], ["O", 0.1119, 0.6438, 0.9695], ["O", 0.4697, 0.4648, 0.7014], ["La", 0.0235, 0.1097, 0.7678], ["O", 0.4906, 0.0775, 0.8915], ["La", 0.1637, 0.3101, 0.5491], ["O", 0.6163, 0.2706, 0.8307], ["O", 0.9468, 0.5866, 0.5205], ["Ta", 0.5344, 0.1881, 0.7953], ["O", 0.3813, 0.3486, 0.5627], ["O", 0.2472, 0.4589, 0.5089], ["O", 0.6592, 0.6549, 0.6535], ["O", 0.8463, 0.6185, 0.5911], ["La", 0.6725, 0.6117, 0.7273], ["O", 0.0714, 0.978, 0.625], ["O", 0.816, 0.3633, 0.5572], ["O", 0.2682, 0.4646, 0.9353], ["O", 0.6333, 0.7784, 0.8647], ["O", 0.0717, 0.0748, 0.9743], ["Ta", 0.8959, 0.865, 0.7864], ["N", 0.3748, 0.4074, 0.8571], ["Ta", 0.4665, 0.0111, 0.9425], ["O", 0.8168, 0.3733, 0.4789], ["O", 0.2306, 0.4992, 0.6621], ["O", 0.666, 0.6824, 0.5624], ["N", 0.8261, 0.7873, 0.8273], ["O", 0.3881, 0.881, 0.9787], ["La", 0.992, 0.0127, 0.5694], ["La", 0.5948, 0.2432, 0.9023], ["O", 0.5064, 0.6035, 0.7735], ["O", 0.2242, 0.4197, 0.7941], ["O", 0.1586, 0.9189, 0.9303], ["Ta", 0.9802, 0.6506, 0.7308], ["O", 0.0473, 0.6125, 0.6298], ["N", 0.9769, 0.7043, 0.7827], ["O", 0.2029, 0.0769, 0.5549], ["N", 0.8013, 0.8305, 0.7399], ["O", 0.6473, 0.1141, 0.4666], ["La", 0.3679, 0.3699, 0.6405], ["O", 0.6335, 0.8461, 0.6132], ["Ta", 0.9926, 0.6232, 0.5742], ["La", 0.3042, 0.7871, 0.9232], ["O", 0.5397, 0.1113, 0.6214], ["O", 0.8374, 0.5986, 0.8709], ["O", 0.6002, 0.6466, 0.9803], ["La", 0.8686, 0.1203, 0.8609], ["O", 0.1903, 0.3345, 0.6157], ["Ta", 0.303, 0.3041, 0.8194], ["O", 0.1962, 0.2623, 0.8546], ["N", 0.4531, 0.3348, 0.7749], ["La", 0.5278, 0.7591, 0.5226], ["O", 0.9305, 0.8905, 0.8881], ["O", 0.9275, 0.2331, 0.8101], ["O", 0.7854, 0.2849, 0.8948], ["La", 0.9598, 0.6653, 0.9209], ["La", 0.4783, 0.7813, 0.6595], ["O", 0.4092, 0.39, 0.467], ["Ta", 0.3419, 0.6559, 0.5912], ["O", 0.4258, 0.6121, 0.9106], ["O", 0.6116, 0.2004, 0.7466], ["O", 0.667, 0.4171, 0.7419], ["La", 0.1041, 0.4643, 0.8507], ["Ta", 0.8601, 0.6195, 0.8185], ["O", 0.3265, 0.154, 0.6577], ["O", 0.7288, 0.9757, 0.6835], ["O", 0.4125, 0.1144, 0.7293], ["Ta", 0.1014, 0.4563, 0.6352], ["O", 0.5851, 0.0433, 0.8011], ["O", 0.4687, 0.3394, 0.9431], ["O", 0.832, 0.1521, 0.4993], ["O", 0.9502, 0.0012, 0.7064], ["N", 0.585, 0.112, 0.9647], ["O", 0.605, 0.9286, 0.5005], ["La", 0.2809, 0.5099, 0.7317], ["O", 0.418, 0.5514, 0.617], ["O", 0.9187, 0.3006, 0.9653], ["Ta", 0.8667, 0.3873, 0.9263], ["O", 0.0214, 0.3655, 0.5018], ["Ta", 0.896, 0.2861, 0.5217], ["Ta", 0.2736, 0.1835, 0.725], ["La", 0.5547, 0.4655, 0.8211], ["La", 0.2253, 0.0707, 0.8858], ["La", 0.6363, 0.6332, 0.9147], ["O", 0.0991, 0.6514, 0.867], ["O", 0.0929, 0.0002, 0.4884], ["N", 0.8294, 0.9108, 0.4691], ["La", 0.1574, 0.7825, 0.8225], ["O", 0.9401, 0.2326, 0.7269], ["O", 0.0501, 0.9136, 0.7903], ["O", 0.284, 0.3256, 0.7067], ["N", 0.394, 0.5945, 0.5336], ["O", 0.8605, 0.557, 0.7251], ["O", 0.986, 0.772, 0.6957], ["O", 0.5689, 0.4586, 0.5111], ["La", 0.0017, 0.1659, 0.6636], ["O", 0.4623, 0.8647, 0.7821], ["O", 0.7791, 0.7627, 0.9231], ["O", 0.7305, 0.5704, 0.7965], ["O", 0.7165, 0.9918, 0.874], ["N", 0.7864, 0.5063, 0.9462], ["O", 0.1924, 0.6493, 0.5616], ["O", 0.2839, 0.7425, 0.6319], ["La", 0.1024, 0.8048, 0.6394], ["La", 0.8636, 0.3572, 0.7646], ["O", 0.363, 0.9944, 0.4892], ["La", 0.5072, 0.9211, 0.849], ["O", 0.0358, 0.0757, 0.8909], ["O", 0.3613, 0.7045, 0.711], ["O", 0.2927, 0.6925, 0.7864], ["Ta", 0.2427, 0.6176, 0.5108], ["O", 0.5714, 0.4559, 0.8879], ["O", 0.2333, 0.2073, 0.4888], ["Ta", 0.9963, 0.9698, 0.9351], ["Ta", 0.7423, 0.0086, 0.4996], ["O", 0.1032, 0.5687, 0.7258], ["O", 0.4927, 0.9604, 0.6816], ["O", 0.0174, 0.7747, 0.5756], ["O", 0.4433, 0.7656, 0.5832], ["Ta", 0.4245, 0.7287, 0.7602], ["O", 0.5634, 0.7688, 0.7225], ["O", 0.2213, 0.199, 0.776], ["O", 0.1492, 0.1116, 0.7081], ["O", 0.0052, 0.3712, 0.6612], ["O", 0.2865, 0.8831, 0.8626], ["O", 0.4759, 0.8724, 0.9137], ["O", 0.1397, 0.6207, 0.4671], ["O", 0.5189, 0.2613, 0.6784], ["O", 0.8401, 0.8205, 0.6385], ["O", 0.9513, 0.4906, 0.8088], ["O", 0.9901, 0.4544, 0.9039], ["N", 0.3269, 0.0756, 0.944], ["Ta", 0.4056, 0.4573, 0.9097], ["Ta", 0.5374, 0.3457, 0.7269], ["O", 0.309, 0.7455, 0.4884], ["O", 0.8567, 0.035, 0.9463], ["O", 0.9728, 0.8333, 0.962], ["La", 0.6116, 0.9507, 0.7403], ["La", 0.7496, 0.5262, 0.5292], ["Ta", 0.4158, 0.4387, 0.5215], ["Ta", 0.2288, 0.0601, 0.5035], ["Ta", 0.7282, 0.726, 0.6132], ["La", 0.7097, 0.0268, 0.6152], ["O", 0.396, 0.1677, 0.8231], ["O", 0.6403, 0.6529, 0.4746], ["O", 0.786, 0.9874, 0.5518], ["O", 0.9992, 0.2049, 0.5529], ["Ta", 0.4655, 0.1117, 0.6684], ["O", 0.8591, 0.012, 0.7978], ["O", 0.8789, 0.0975, 0.6199], ["Ta", 0.8567, 0.8916, 0.692], ["Ta", 0.7721, 0.8495, 0.8778], ["O", 0.0623, 0.4708, 0.5782]]}, "structure_after_r2scan": {"lattice_angstrom": [[12.219, 0.0, 0.0], [0.0, 12.219, 0.0], [0.0, 0.0, 34.201]], "sites_fractional": [["In", 0.9709, 0.9686, 0.4465], ["In", 0.2807, 0.2898, 0.4385], ["In", 0.0016, 0.4999, 0.4666], ["In", 0.2373, 0.7344, 0.4345], ["In", 0.502, 0.0103, 0.4544], ["In", 0.7379, 0.2339, 0.4451], ["In", 0.5432, 0.5076, 0.4486], ["In", 0.7424, 0.759, 0.4429], ["As", 0.1167, 0.3901, 0.4058], ["As", 0.3827, 0.1287, 0.4027], ["As", 0.1177, 0.8764, 0.3995], ["As", 0.3885, 0.6135, 0.4024], ["As", 0.632, 0.3719, 0.3997], ["As", 0.8812, 0.1238, 0.4021], ["As", 0.609, 0.8803, 0.4012], ["As", 0.8803, 0.6181, 0.4099], ["In", 0.0056, 0.2544, 0.3587], ["In", 0.2541, 0.0055, 0.3576], ["In", 0.9934, 0.7412, 0.3579], ["In", 0.2487, 0.4984, 0.3578], ["In", 0.5005, 0.251, 0.3561], ["In", 0.7484, 0.0, 0.3585], ["In", 0.498, 0.7485, 0.3564], ["In", 0.758, 0.5046, 0.3585], ["As", 0.125, 0.125, 0.3126], ["As", 0.375, 0.375, 0.3126], ["As", 0.125, 0.625, 0.3126], ["As", 0.375, 0.875, 0.3126], ["As", 0.625, 0.125, 0.3126], ["As", 0.875, 0.375, 0.3126], ["As", 0.625, 0.625, 0.3126], ["As", 0.875, 0.875, 0.3126], ["In", 0.0, 0.0, 0.2679], ["In", 0.25, 0.25, 0.2679], ["In", 0.0, 0.5, 0.2679], ["In", 0.25, 0.75, 0.2679], ["In", 0.5, 0.0, 0.2679], ["In", 0.75, 0.25, 0.2679], ["In", 0.5, 0.5, 0.2679], ["In", 0.75, 0.75, 0.2679], ["As", 0.125, 0.375, 0.2233], ["As", 0.375, 0.125, 0.2233], ["As", 0.125, 0.875, 0.2233], ["As", 0.375, 0.625, 0.2233], ["As", 0.625, 0.375, 0.2233], ["As", 0.875, 0.125, 0.2233], ["As", 0.625, 0.875, 0.2233], ["As", 0.875, 0.625, 0.2233], ["In", 0.0, 0.25, 0.1786], ["In", 0.25, 0.0, 0.1786], ["In", 0.0, 0.75, 0.1786], ["In", 0.25, 0.5, 0.1786], ["In", 0.5, 0.25, 0.1786], ["In", 0.75, 0.0, 0.1786], ["In", 0.5, 0.75, 0.1786], ["In", 0.75, 0.5, 0.1786], ["As", 0.125, 0.125, 0.134], ["As", 0.375, 0.375, 0.134], ["As", 0.125, 0.625, 0.134], ["As", 0.375, 0.875, 0.134], ["As", 0.625, 0.125, 0.134], ["As", 0.875, 0.375, 0.134], ["As", 0.625, 0.625, 0.134], ["As", 0.875, 0.875, 0.134], ["In", 0.9986, 0.9973, 0.0902], ["In", 0.2504, 0.2536, 0.0887], ["In", 1.0, 0.4959, 0.0876], ["In", 0.2561, 0.7441, 0.0901], ["In", 0.4978, 0.0043, 0.0875], ["In", 0.7433, 0.2577, 0.0892], ["In", 0.497, 0.4975, 0.0871], ["In", 0.7515, 0.7532, 0.0887], ["As", 0.1212, 0.3669, 0.0399], ["As", 0.3616, 0.1229, 0.0435], ["As", 0.1417, 0.884, 0.0486], ["As", 0.3612, 0.6136, 0.0411], ["As", 0.6181, 0.3728, 0.0399], ["As", 0.8575, 0.1145, 0.0494], ["As", 0.6354, 0.8863, 0.0431], ["As", 0.8787, 0.6289, 0.0439], ["In", 0.0052, 0.205, 0.0063], ["In", 0.2339, 0.9995, 0.9913], ["In", 0.0367, 0.7423, 0.0082], ["In", 0.2178, 0.5075, 0.9908], ["In", 0.4934, 0.2308, 0.9959], ["In", 0.7342, 0.0314, 0.9921], ["In", 0.4969, 0.7551, 0.0094], ["In", 0.7217, 0.5327, 0.0022], ["O", 0.127, 0.6405, 0.9687], ["O", 0.4827, 0.4536, 0.7042], ["La", 0.0237, 0.0952, 0.7669], ["O", 0.4849, 0.0568, 0.893], ["La", 0.1592, 0.2966, 0.5484], ["O", 0.6087, 0.2455, 0.8318], ["O", 0.9412, 0.5751, 0.5211], ["Ta", 0.5231, 0.1648, 0.7968], ["O", 0.3796, 0.3369, 0.5625], ["O", 0.2432, 0.4488, 0.5083], ["O", 0.6491, 0.6387, 0.6541], ["O", 0.8383, 0.6048, 0.592], ["La", 0.655, 0.582, 0.7255], ["O", 0.0641, 0.9703, 0.6234], ["O", 0.815, 0.3579, 0.5589], ["O", 0.2849, 0.4443, 0.9404], ["O", 0.6337, 0.7806, 0.8639], ["O", 0.0736, 0.0705, 0.9777], ["Ta", 0.8978, 0.8522, 0.7867], ["N", 0.38, 0.3903, 0.8578], ["Ta", 0.4656, 0.995, 0.9448], ["O", 0.8021, 0.3568, 0.4813], ["O", 0.2259, 0.4853, 0.6624], ["O", 0.6567, 0.6692, 0.5631], ["N", 0.8381, 0.7783, 0.8312], ["O", 0.3865, 0.8748, 0.982], ["La", 0.9805, 0.004, 0.5679], ["La", 0.5989, 0.2144, 0.9018], ["O", 0.4971, 0.5846, 0.7764], ["O", 0.2195, 0.4106, 0.7955], ["O", 0.1629, 0.9157, 0.935], ["Ta", 0.9686, 0.6328, 0.7292], ["O", 0.0402, 0.5971, 0.6307], ["N", 0.9678, 0.6879, 0.7812], ["O", 0.206, 0.0795, 0.5545], ["N", 0.7954, 0.8225, 0.7418], ["O", 0.6416, 0.1062, 0.4697], ["La", 0.3659, 0.3591, 0.6406], ["O", 0.6213, 0.8296, 0.6154], ["Ta", 0.985, 0.6099, 0.5754], ["La", 0.2985, 0.7705, 0.9261], ["O", 0.5298, 0.0942, 0.6228], ["O", 0.8264, 0.5823, 0.8707], ["O", 0.6019, 0.6441, 0.9805], ["La", 0.8781, 0.11, 0.8618], ["O", 0.191, 0.323, 0.615], ["Ta", 0.3032, 0.2959, 0.8194], ["O", 0.1933, 0.2548, 0.855], ["N", 0.4433, 0.316, 0.777], ["La", 0.5186, 0.7471, 0.5228], ["O", 0.9265, 0.9075, 0.8886], ["O", 0.9356, 0.2243, 0.8099], ["O", 0.7864, 0.2702, 0.8977], ["La", 0.9544, 0.6472, 0.9191], ["La", 0.4704, 0.7653, 0.6602], ["O", 0.4065, 0.3771, 0.467], ["Ta", 0.3348, 0.6446, 0.5926], ["O", 0.4234, 0.6016, 0.9112], ["O", 0.6025, 0.1792, 0.7483], ["O", 0.6587, 0.393, 0.7492], ["La", 0.086, 0.4372, 0.8477], ["Ta", 0.8519, 0.6088, 0.8184], ["O", 0.3187, 0.137, 0.6603], ["O", 0.7221, 0.9651, 0.6851], ["O", 0.4051, 0.1012, 0.7317], ["Ta", 0.0977, 0.4417, 0.6346], ["O", 0.5731, 0.0207, 0.803], ["O", 0.4806, 0.3216, 0.9417], ["O", 0.8283, 0.1358, 0.5036], ["O", 0.9472, 0.9843, 0.7064], ["N", 0.5836, 0.0934, 0.9671], ["O", 0.5986, 0.9172, 0.5006], ["La", 0.2714, 0.5002, 0.7319], ["O", 0.4126, 0.5445, 0.6204], ["O", 0.9062, 0.301, 0.9718], ["Ta", 0.8619, 0.3779, 0.9291], ["O", 0.0128, 0.3538, 0.5011], ["Ta", 0.8891, 0.2769, 0.5228], ["Ta", 0.2686, 0.1726, 0.7243], ["La", 0.5597, 0.4456, 0.8212], ["La", 0.2342, 0.0692, 0.8875], ["La", 0.6325, 0.6325, 0.9134], ["O", 0.0813, 0.6313, 0.8651], ["O", 0.0845, 0.9887, 0.4928], ["N", 0.8254, 0.9, 0.4706], ["La", 0.1532, 0.7616, 0.8221], ["O", 0.9326, 0.2132, 0.7259], ["O", 0.0519, 0.8973, 0.7893], ["O", 0.2898, 0.316, 0.7074], ["N", 0.3869, 0.5817, 0.5362], ["O", 0.8475, 0.5403, 0.7241], ["O", 0.978, 0.7565, 0.6953], ["O", 0.563, 0.452, 0.5112], ["La", 0.9954, 0.1485, 0.6624], ["O", 0.4502, 0.845, 0.7836], ["O", 0.7811, 0.7611, 0.9215], ["O", 0.7197, 0.57, 0.7964], ["O", 0.7199, 0.9976, 0.8775], ["N", 0.7875, 0.5043, 0.9464], ["O", 0.1854, 0.6396, 0.5626], ["O", 0.2744, 0.7324, 0.6329], ["La", 0.093, 0.7955, 0.639], ["La", 0.8589, 0.34, 0.7624], ["O", 0.3569, 0.9866, 0.4885], ["La", 0.4887, 0.9004, 0.8503], ["O", 0.0464, 0.076, 0.8951], ["O", 0.3544, 0.6834, 0.7115], ["O", 0.2843, 0.6709, 0.7857], ["Ta", 0.2379, 0.6074, 0.5122], ["O", 0.574, 0.4539, 0.8889], ["O", 0.2224, 0.1969, 0.4866], ["Ta", 0.0007, 0.9657, 0.9365], ["Ta", 0.737, 0.9963, 0.5011], ["O", 0.0903, 0.5479, 0.726], ["O", 0.4854, 0.9443, 0.6844], ["O", 0.0084, 0.761, 0.5767], ["O", 0.4336, 0.7556, 0.5836], ["Ta", 0.4191, 0.7095, 0.7606], ["O", 0.5553, 0.748, 0.7245], ["O", 0.2167, 0.1904, 0.7753], ["O", 0.1418, 0.1017, 0.7083], ["O", 0.0033, 0.354, 0.6606], ["O", 0.2837, 0.8613, 0.865], ["O", 0.4749, 0.8525, 0.9175], ["O", 0.136, 0.6164, 0.4684], ["O", 0.5124, 0.2447, 0.6799], ["O", 0.8285, 0.8068, 0.6393], ["O", 0.9348, 0.4746, 0.8082], ["O", 0.9883, 0.4382, 0.9069], ["N", 0.3325, 0.0725, 0.9471], ["Ta", 0.4151, 0.444, 0.9095], ["Ta", 0.5302, 0.3245, 0.7297], ["O", 0.3087, 0.7354, 0.4909], ["O", 0.865, 0.0288, 0.9529], ["O", 0.9766, 0.8205, 0.9587], ["La", 0.6065, 0.9297, 0.7421], ["La", 0.7444, 0.5171, 0.5296], ["Ta", 0.4104, 0.4271, 0.5213], ["Ta", 0.2235, 0.0517, 0.5033], ["Ta", 0.7183, 0.711, 0.6141], ["La", 0.7001, 0.009, 0.6164], ["O", 0.3849, 0.1504, 0.8257], ["O", 0.6374, 0.6447, 0.4752], ["O", 0.7759, 0.9664, 0.5532], ["O", 0.9938, 0.1975, 0.5549], ["Ta", 0.4588, 0.0955, 0.6701], ["O", 0.8629, 0.9984, 0.8005], ["O", 0.8687, 0.0827, 0.6193], ["Ta", 0.8487, 0.8777, 0.693], ["Ta", 0.7719, 0.8515, 0.8775], ["O", 0.0588, 0.4583, 0.5781]]}, "definitions": "The barrier for holes is the channel's valence edge less the insulator's, and that for electrons is the insulator's conduction edge less the channel's. By our own rule, the glass's valence edge passes over one filled level for every 20 anions, which in oxides usually puts it 0.2 to 0.7 eV under the highest, and with nitrogen can put it further. Its conduction edge passes over up to as many empty levels that are spread over fewer than ten atoms.", "run_times": ["r²SCAN and HSE06 on the channel's crystal in our DFT code (8 atoms): 52 s on 16 vCPUs (AMD EPYC).", "melt, quench and vibrations of the glass with PET-MAD, 6 runs (93 atoms): 976 to 1,586 s each on 4 vCPUs (Intel Xeon).", "r²SCAN relaxation of the glass in our DFT code, 6 runs (93 atoms): 315 to 918 s each on 16 vCPUs (Intel Xeon).", "levels of the glass in our DFT code, once with HSE06 and twice with dielectric-dependent PBE0, 6 runs (93 atoms): 209 to 682 s each on 16 vCPUs (AMD EPYC, Intel Xeon).", "melt and quench of the insulator on the channel with PET-MAD, 10 runs (239 atoms): 629 to 1,453 s each on 16 vCPUs (AMD EPYC, Intel Xeon).", "r²SCAN relaxation of the stack in our DFT code, 10 runs (239 atoms): 342 to 2,094 s each on 16 vCPUs (AMD EPYC, Intel Xeon)."]}